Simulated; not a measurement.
{"film": "amorphous In–Zn oxide (In:Zn = 1:3)", "defect": "one added H", "method": "Plane-wave PAW DFT in VASP 6.6.1, with the potentials In_d, Ga_d_GW, Zn, O and H, at 450 eV, in a periodic amorphous cell of about 72 metal atoms, made self-consistent at the one k-point (¼, ¼, ¼). Each run begins with a rough one in PBEsol, which in a charged cell gives a BRMIX warning, as it starts from neutral atoms. Every run is a single point at a structure that r²SCAN relaxed in our DFT code, in a cell that a learned potential had quenched. A defect's structure is a minimum from a search about one site. It needn't be the lowest there, nor its charge the stable one. The cell has one defect for about 100 O, and a uniform background cancels any charge. Its O are matched to the perfect film's by the least movement, which also names any vacant site, and a distance from the defect is from the nearest of that site and its H. r²SCAN and LAK are meta-GGAs, and HSE06 is a screened hybrid. A shift is a core electron's binding energy, as XPS sees it, less its element's mean in the perfect cell. An initial-state shift has no hole, and is that of the depth of r²SCAN's 1s level, for the metals too. A shift with the hole comes from the cost in total energy of taking an electron from one atom's O 1s, In 3d, Ga 2p or Zn 2p shell and out of the cell, while the valence electrons relax, without spin, and the atoms and the other core electrons are held. That cost less the 1s level's depth is set against its mean over eight O, or two atoms of that metal, drawn at random from the perfect cell, and the difference is added to the initial-state shift. A defect's cell is aligned with the perfect one on the levels of the half of the atoms that lie furthest from the defect. The atoms described are any hydroxyl's O, the nearest metal to any H on metal and, where electrons are trapped, the nearby metal or pair of metals whose spheres gain most s electrons in r²SCAN. Beside an H, those must also match the metals that hold the electrons in our DFT code. If that leaves no O or no metal, the most changed one is added, which is that within 4 Å whose 1s level the defect moves most, up or down. In, Ga and Zn count as bonded to O within 2.65, 2.35 and 2.5 Å, and to H within 2.45, 2.2 and 2.25, and H to O within 1.3.", "film's_making": "The film is modelled by 7 cubic, periodic and stoichiometric cells of 153 atoms, with no surface and no hydrogen of their own. A learned potential cooled each from a melt, at 30 K/ps from 1,900 to 700 K, at no pressure. Most compositions were cooled more slowly, but those like this one then tend to crystallise. 3 more of this film's cells were dropped for beginning to crystallise. r²SCAN relaxed the cells to zero pressure, though a cube keeps a shear stress of about 1 GPa, and aged them: it put a vacancy (neutral, and +2) or a proton at each O, or a hydride beside each metal atom, relaxed, undid that and relaxed again, and kept any form that was over 0.04 eV lower with no O–O or metal–metal bond. A wider search can still find lower ones. A sputtered or ALD film isn't made so, and its structure may differ.", "known_errors": "An initial-state shift can have the wrong sign beside a defect: in our first 450 or so defects, r²SCAN's hole added 0.4 to 1.0 eV at a hydroxyl, and took 0.3 to 1.0 eV from a metal with trapped electrons, 0.2 ± 0.1 from a hydride's metal and 0.1 ± 0.2 from an O beside a vacancy. Beside a charged defect that was alone, with no free carriers, the shifts would be roughly 0.2 eV higher for each positive charge and lower for each negative one, which can be 100% of them, and that isn't added. The few drawn atoms leave the zero of the shifts with a hole unsure by about 0.04 eV, or 8% of a shift of 0.5 eV. In five defects' cells, a cutoff of 600 eV or four k-points moved r²SCAN's shifts by at most 0.01 eV, or 2% of their mean size. Between gases, such shifts were within about 5% of those of PySCF with all electrons, though each metal had only two or three gases. No larger cell was tried, and no second code has repeated a film.", "lab_check": "Against hydroxyls' measured O 1s shifts in eight crystalline hydroxides and oxyhydroxides, r²SCAN's were 14% (0.16 eV) off on average, mostly too small, which passes our bar of 25%. LAK's and HSE06's were 12% off. In amorphous InGaZnO₄, ZnGa₂O₄ and ZnAl₂O₄, seven separations of O 1s from a metal's line, less the same in that metal's own oxide, were 92% (0.23 eV) off in r²SCAN, which misses that bar, though the sources themselves scatter by 0.1 to 0.3 eV. The shifts of metal–metal bonds in GaSe and InSe had the right sign and were 33% too small, but are too few for a test. No shift at a vacancy or a hydride was checked.", "series": "XPS shifts: added H atoms in amorphous In–Zn oxide (In:Zn = 1:3)", "cell": {"name": "cell 1, site 91, from a search of the whole cell", "atoms_with_no_defect": "In18 Zn54 O81", "side_Å": 12.35, "film's_density_g/cm³": 6.03}, "charge": "−1", "hydrogen_is": "a hydroxyl", "atoms_within_4_Å_of_the_defect_or_described_below,_by_their_numbers_in_this_cell,_xyz_in_Å": "H 153: 0.00 0.00 0.00; O 132: 0.45 -0.53 0.69; O 147: -1.10 0.06 -1.65; Zn 41: 1.35 -1.90 -0.36; O 103: -0.89 2.56 0.97; Zn 59: -2.79 -0.04 -0.78; Zn 42: 1.90 -0.15 2.22; In 14: -1.20 -1.68 2.07; In 4: -0.36 1.81 -2.35; O 91: -2.73 -0.44 1.18; Zn 22: 0.91 2.51 1.45; Zn 51: -2.43 1.54 1.46; O 79: 0.69 -2.41 -2.09; Zn 38: -0.80 -1.51 -2.82; O 122: 1.72 1.11 -2.78; O 115: 3.36 0.74 0.95; O 142: 0.44 -1.04 3.40; O 76: 3.16 -1.53 -1.04; O 124: 1.35 1.57 3.04; O 149: 1.10 -3.69 0.32; O 123: 0.61 3.52 -1.50; Zn 36: 2.91 -0.42 -2.65", "about_this_form": ["Unlike most, this form came from a search of the whole cell, and its H lies within 3.5 Å of the site.", "In r²SCAN this form's highest filled level lies over the conduction edge or within 0.3 eV of it, so in a larger cell the band may take its electrons.", "Its H is bonded as at charge +1, and metals nearby trap the two further electrons. Except in Ga-rich films with no In, such forms nearly always lie over their site's form at +1 in HSE06, even with the Fermi level at the conduction edge.", "The film doesn't go back once this defect is undone, so its changes include a lasting rearrangement."], "atoms": [{"line": "O 1s of atom 132", "is": "a hydroxyl's O", "neighbours_(and_how_many_O_each_metal_has)": "Zn at 1.94 Å (4 O), Zn at 2.14 Å (5 O), In at 2.45 Å (4 O); H at 0.977 Å", "from_the_defect_Å": 0.98, "in_the_perfect_film": "Zn at 1.88 Å (4 O), Zn at 2.07 Å (5 O), Zn at 2.14 Å (4 O), In at 2.22 Å (5 O)", "moved_from_there_Å": 0.47, "initial-state_shift_in_r²SCAN_eV": 0.6, "of_which_the_change_from_the_perfect_film_eV": 0.94, "shift_with_the_hole_eV": {"r²SCAN": 1.23, "LAK": 1.34, "HSE06": 1.19}}, {"line": "In 3d of atom 14", "is": "a metal with a share of the trapped electrons", "neighbours": "O at 2.16, 2.21, 2.25 and 2.45 Å; nearest metal In at 2.89 Å", "from_the_defect_Å": 2.93, "in_the_perfect_film": "O at 2.13, 2.15, 2.17, 2.18 and 2.22 Å; nearest metal Zn at 3.05 Å", "moved_from_there_Å": 0.47, "s_electrons_gained_in_r²SCAN": 0.18, "initial-state_shift_in_r²SCAN_eV": 0.19, "of_which_the_change_from_the_perfect_film_eV": 0.06, "shift_with_the_hole_eV": {"r²SCAN": -0.6, "LAK": -0.67, "HSE06": -0.74}}], "other_atoms_within_4_Å": {"columns": "the atom (and its neighbours), its distance from the defect in Å, its initial-state shift in r²SCAN, and the change in that from the perfect film, in eV", "rows": ["O 147 (InZn2) 1.99 0.09 0.27", "Zn 41 (4 O) 2.36 -0.30 -0.43", "O 103 (Zn3) 2.87 -0.38 0.38", "Zn 59 (4 O) 2.90 0.16 0.24", "Zn 42 (5 O) 2.92 -0.40 0.09", "In 4 (5 O) 2.99 0.04 0.04", "O 91 (InZn3) 3.01 0.16 0.09", "Zn 22 (3 O, was 4 O) 3.04 0.47 0.82", "Zn 51 (4 O) 3.23 -0.14 0.22", "O 79 (Zn4) 3.27 -0.31 -0.31", "Zn 38 (4 O) 3.30 -0.04 0.01", "O 122 (In2Zn2) 3.45 0.05 -0.08", "O 115 (InZn3) 3.57 -0.09 0.15", "O 142 (InZn3) 3.58 -0.27 0.01", "O 76 (InZn3) 3.66 0.20 -0.26", "O 124 (Zn4) 3.68 -0.14 0.27", "O 149 (InZn3, was In2Zn2) 3.86 -0.60 -0.77", "O 123 (In3Zn) 3.88 0.09 0.01", "Zn 36 (4 O) 3.96 -0.03 -0.19"]}, "initial-state_shifts_in_r²SCAN_of_the_cell's_80_O_other_than_a_hydroxyl's": {"mean_change_from_the_perfect_film_of_the_11_within_4_Å_eV": -0.02, "greatest_eV": {"here": 0.6, "at_the_same_sites_in_the_perfect_film": 0.66}, "number_over_+0.8_eV": {"here": 0, "at_the_same_sites_in_the_perfect_film": 0}}, "rough_addition_to_the_shifts_beside_the_defect_if_it_were_alone,_with_no_background_or_free_carriers,_as_a_point_charge_in_the_film's_calculated_static_permittivity_eV": -0.21, "mean_seconds_for_one_hole_on_16_vCPUs,_with_the_last_two_starting_from_r²SCAN's_orbitals": {"the start in PBEsol": 185, "r²SCAN": 311, "LAK": 485, "HSE06": 1896}, "run_times": ["r²SCAN ground state, with core levels and field gradients, in VASP, 2 runs (153 to 154 atoms): 432 to 464 s each on 16 vCPUs (AMD EPYC).", "single points with a core hole in r²SCAN, then LAK, then HSE06, in VASP, 2 runs (154 atoms): 2,603 to 3,157 s each on 16 vCPUs (AMD EPYC, Intel Xeon).", "LAK ground state, with core levels and field gradients, in VASP (154 atoms): 565 s on 16 vCPUs (AMD EPYC).", "HSE06 ground state, with core levels and field gradients, in VASP (154 atoms): 2,591 s on 16 vCPUs (AMD EPYC)."]}